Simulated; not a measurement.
{"material": "amorphous Nb₅₅Ti₃₀Ta₁₅ oxide", "family": "optical oxide films and glasses", "design": {"base": "Nb", "second": "Ti", "second_percent": 30, "third": "Ta", "third_percent": 15, "fourth": null, "fourth_percent": 0}, "nominal_atomic_percent": {"Nb": 16.42, "O": 70.15, "Ta": 4.48, "Ti": 8.96}, "method": "One cell of this glass, which learned potentials quenched from the melt and DFT then relaxed. One cell's values scatter about the glass's. Springs kept the hot anions from pairing. So fast a quench leaves more disorder than a real glass has, and the composition may really crystallise or unmix. VASP then calculated the cells in r²SCAN+rVV10 at one k-point, without spin. A cell counts as relaxed if no force is over 0.15 eV/Å. A learned potential proposes how the ions follow a strain or a field, and directions in which it slides are pinned. That can leave one cell's modulus a fifth too high. The moduli are Voigt's averages, an upper bound. Neighbours are counted within 1.32 times the cation's usual distance to its three nearest anions, and their means are over the cations. The mean bond length averages each kind of bond's median. The formation energy is from the elements' crystals and molecules, whose runs had their own cutoff and k-meshes, with no correction. The electrons' responses are plain r²SCAN's. The spectrum is of independent electrons on a finer mesh, with the empty bands raised by HSE06's shift. Tauc's line is fitted where α is 30,000 to 200,000 per cm, and no gap is given where it ends well below the cells' lowest transitions. The index is at 633 nm, from ε∞ in a finite field, with that spectrum's dispersion.", "check_against_measurements": {"summary": "Against measurements on dense films and bulk glasses of oxides and oxynitrides, this method's mean error, and its root-mean-square error in a change, were: density 1% low and 5% (45 cases); Young's modulus 18% low and 21% (29 cases); index 1% high and 3% (34 cases); dielectric constant κ 3% low and 37% (76 cases); Tauc gap 13% low and 23% (31 cases, and 1 with no value). Over amorphous materials of all sorts, they were 1% high and 2% for 50 bond lengths, and 1% high and 13% for 53 coordination numbers. No formation energy or thermal conductivity was compared.", "properties": {"density": {"bar": "met", "least_change_taken_as_resolved": "12%"}, "Young's modulus": {"bar": "missed, with an error in a change of 21% (23% among films), against a bar of 11% and 64% for predicting no change", "least_change_taken_as_resolved": "26%"}, "refractive index": {"bar": "missed, with an error in a change of 4.1% among films, against a bar of 3.5% and 19% for predicting no change", "least_change_taken_as_resolved": "7%"}, "dielectric constant κ": {"bar": "missed, with an error in a change of 37% (45% among films), against a bar of 15% and 90% for predicting no change", "least_change_taken_as_resolved": "57%"}, "Tauc gap": {"bar": "missed, with an error in a change of 23%, against a bar of 9% and 39% for predicting no change", "least_change_taken_as_resolved": "26%"}, "mean bond length": {"bar": "missed, with an error in a change of 2.7% among films, against a bar of 2% and 22% for predicting no change", "least_change_taken_as_resolved": "4%"}, "mean coordination number": {"bar": "missed, with an error in a change of 13% (15% among films), against a bar of 10% and 69% for predicting no change", "least_change_taken_as_resolved": "17%"}}}, "atoms_in_the_cell": {"Nb": 16, "O": 68, "Ta": 4, "Ti": 9}, "density_g_per_cm3": 4.915, "youngs_modulus_gpa": 94.852, "mean_coordination": 5.724, "mean_bond_length_angstrom": 1.958, "formation_energy_ev_per_atom": -2.996, "static_dielectric_constant": 28.334, "refractive_index": 2.287, "tauc_gap_ev": 4.044, "bulk_modulus_gpa": 64.158, "shear_modulus_gpa": 37.832, "electronic_dielectric_constant": 4.944, "hse06_gap_between_levels_at_gamma_ev": 4.23, "failures": [], "structure_from_the_learned_potential": {"cubic_cell_side_angstrom": 10.784, "positions_angstrom": {"Nb": [[1.083, 3.674, 0.679], [9.859, 5.851, 2.479], [3.103, 3.797, 9.056], [7.309, 10.321, 5.009], [0.631, 7.583, 5.773], [8.237, 8.753, 1.935], [5.966, 5.354, 7.481], [9.899, 3.017, 4.032], [9.478, 0.629, 7.77], [5.937, 6.033, 2.209], [5.814, 1.926, 7.411], [4.373, 0.285, 4.719], [0.717, 0.412, 1.373], [6.721, 2.208, 2.504], [2.287, 0.837, 7.196], [7.337, 8.414, 9.111]], "O": [[9.559, 4.784, 8.545], [4.883, 6.403, 0.657], [10.576, 2.082, 0.497], [9.687, 10.579, 1.361], [3.316, 5.56, 9.473], [7.024, 0.843, 1.094], [10.228, 2.305, 7.844], [5.348, 9.612, 4.323], [5.063, 0.952, 8.82], [0.857, 5.7, 6.62], [2.348, 1.845, 8.677], [8.93, 0.504, 9.56], [9.861, 7.644, 1.319], [2.027, 5.168, 1.393], [2.211, 3.839, 7.247], [2.355, 6.971, 4.971], [8.513, 6.835, 9.636], [8.056, 10.068, 3.279], [1.275, 7.146, 10.007], [3.222, 8.562, 10.059], [1.521, 10.266, 2.744], [2.938, 10.066, 8.223], [8.569, 2.485, 2.186], [1.813, 2.064, 1.735], [6.626, 6.173, 4.144], [6.724, 4.86, 9.175], [2.702, 10.298, 5.246], [0.41, 10.568, 7.987], [7.601, 5.403, 1.149], [10.763, 4.001, 2.517], [2.656, 7.525, 1.807], [1.259, 8.184, 7.394], [7.869, 9.024, 0.143], [8.244, 3.0, 10.37], [4.835, 3.57, 8.278], [5.963, 0.375, 6.194], [10.527, 3.586, 5.627], [7.504, 5.524, 6.325], [8.781, 0.251, 5.949], [3.957, 0.286, 0.487], [0.487, 6.487, 3.427], [0.981, 1.21, 5.905], [9.654, 7.101, 5.98], [6.281, 1.112, 3.908], [2.465, 4.456, 4.261], [1.333, 10.375, 10.626], [10.136, 5.258, 0.454], [3.808, 1.213, 3.202], [8.903, 4.976, 3.906], [5.982, 3.595, 6.111], [8.808, 7.422, 3.38], [5.721, 9.259, 9.572], [5.271, 2.678, 1.339], [7.549, 1.813, 7.751], [10.312, 8.783, 9.577], [0.148, 9.249, 4.946], [1.028, 3.995, 9.56], [7.377, 8.56, 5.575], [4.284, 5.928, 3.105], [3.858, 1.555, 6.336], [8.091, 2.752, 4.663], [6.602, 7.847, 2.137], [8.166, 9.488, 7.985], [6.271, 7.125, 8.024], [10.663, 1.322, 3.588], [4.303, 5.701, 6.608], [6.282, 4.051, 3.108], [3.025, 3.158, 0.073]], "Ta": [[2.597, 5.197, 5.895], [8.285, 4.841, 10.174], [1.408, 9.014, 9.16], [8.712, 1.33, 0.434]], "Ti": [[0.077, 4.058, 7.632], [4.284, 10.281, 9.663], [10.244, 7.192, 10.368], [0.977, 10.759, 4.482], [3.155, 6.923, 0.142], [7.082, 4.296, 4.793], [3.717, 1.788, 1.413], [2.477, 6.181, 3.009], [8.056, 6.993, 5.056]]}}, "structure_relaxed_by_dft": {"cubic_cell_side_angstrom": 10.8, "positions_angstrom": {"Nb": [[1.092, 3.67, 0.698], [9.862, 5.87, 2.479], [3.095, 3.792, 9.083], [7.32, 10.338, 5.031], [0.636, 7.589, 5.792], [8.255, 8.784, 1.936], [5.975, 5.37, 7.494], [9.893, 3.008, 3.999], [9.496, 0.608, 7.789], [5.964, 6.063, 2.208], [5.822, 1.942, 7.426], [4.373, 0.274, 4.739], [0.723, 0.412, 1.397], [6.778, 2.226, 2.577], [2.293, 0.867, 7.212], [7.365, 8.435, 9.11]], "O": [[9.584, 4.768, 8.564], [4.89, 6.434, 0.652], [10.596, 2.088, 0.513], [9.702, 10.6, 1.379], [3.309, 5.565, 9.486], [7.055, 0.85, 1.152], [10.247, 2.293, 7.845], [5.326, 9.602, 4.36], [5.059, 0.965, 8.841], [0.838, 5.695, 6.598], [2.348, 1.847, 8.722], [8.972, 0.498, 9.585], [9.858, 7.649, 1.312], [2.03, 5.169, 1.405], [2.169, 3.83, 7.259], [2.356, 6.961, 4.975], [8.532, 6.841, 9.629], [8.067, 10.089, 3.305], [1.279, 7.178, 10.033], [3.236, 8.581, 10.053], [1.526, 10.276, 2.76], [2.946, 10.103, 8.24], [8.618, 2.509, 2.176], [1.826, 2.054, 1.733], [6.613, 6.208, 4.151], [6.76, 4.85, 9.157], [2.692, 10.317, 5.298], [0.433, 10.585, 7.999], [7.602, 5.433, 1.129], [10.778, 4.012, 2.535], [2.66, 7.536, 1.796], [1.252, 8.191, 7.414], [7.897, 9.037, 0.133], [8.246, 3.001, 10.395], [4.824, 3.576, 8.287], [5.969, 0.384, 6.208], [10.474, 3.571, 5.633], [7.518, 5.547, 6.313], [8.799, 0.264, 5.952], [3.971, 0.281, 0.495], [0.486, 6.501, 3.401], [0.978, 1.228, 5.919], [9.665, 7.116, 5.966], [6.264, 1.076, 3.92], [2.471, 4.434, 4.261], [1.327, 10.387, 10.652], [10.137, 5.254, 0.47], [3.774, 1.186, 3.218], [8.888, 4.982, 3.9], [6.042, 3.597, 6.143], [8.808, 7.434, 3.372], [5.748, 9.275, 9.567], [5.308, 2.656, 1.408], [7.559, 1.789, 7.78], [10.317, 8.806, 9.58], [0.163, 9.257, 4.962], [1.037, 3.993, 9.618], [7.376, 8.576, 5.616], [4.291, 5.936, 3.081], [3.874, 1.573, 6.352], [8.041, 2.731, 4.564], [6.614, 7.883, 2.126], [8.197, 9.526, 7.989], [6.303, 7.136, 8.027], [10.695, 1.332, 3.579], [4.307, 5.688, 6.617], [6.292, 4.085, 3.11], [3.076, 3.178, 0.095]], "Ta": [[2.599, 5.184, 5.895], [8.327, 4.842, 10.178], [1.423, 9.052, 9.175], [8.728, 1.335, 0.443]], "Ti": [[0.062, 4.04, 7.587], [4.305, 10.308, 9.679], [10.262, 7.226, 10.363], [0.988, 10.78, 4.508], [3.171, 6.941, 0.125], [7.1, 4.335, 4.791], [3.749, 1.782, 1.433], [2.491, 6.196, 3.0], [8.053, 7.02, 5.073]]}}, "run_times": ["melt and quench on the learned potential PET-MAD-S 1.6 (with VASP's single points, to correct its pressure), 6 runs (97 to 104 atoms): 7,455 to 9,335 s each on 4 vCPUs (AMD EPYC).", "r²SCAN+rVV10 relaxation in VASP, 6 runs (97 to 104 atoms): 465 to 3,120 s each on 16 vCPUs (AMD EPYC, Intel Xeon).", "r²SCAN response to a field in VASP, 4 runs (97 to 104 atoms): 2,469 to 3,696 s each on 16 vCPUs (AMD EPYC, Intel Xeon).", "r²SCAN+rVV10 force constants in VASP, 4 runs (97 to 104 atoms): 577 to 2,102 s each on 16 vCPUs (AMD EPYC, Intel Xeon).", "r²SCAN+rVV10 elastic constants in VASP, 6 runs (97 to 104 atoms): 1,095 to 2,555 s each on 16 vCPUs (AMD EPYC, Intel Xeon).", "HSE06 levels in VASP, 4 runs (97 to 104 atoms): 184 to 455 s each on 16 vCPUs (AMD EPYC, Intel Xeon).", "r²SCAN optical spectrum in VASP, 4 runs (97 to 104 atoms): 727 to 1,179 s each on 16 vCPUs (AMD EPYC, Intel Xeon)."]}